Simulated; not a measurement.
{"formula": "EuMg2FeH8", "space_group": "P-3m1", "property": "band gap", "method": {"name": "HSE06, without phonons or spin–orbit coupling", "program": "our DFT code", "known_error": "In our tests on three rock-salt chalcogenides of divalent europium, HSE06's gap was 1 to 1.5 eV narrower than the measured one, and we have no test on its other compounds."}, "notes": ["The least direct gap is taken within one spin.", "With divalent europium this gap depends on the code: VASP's is usually about 0.3 eV narrower than our DFT code's.", "If this gap lies between the filled and the empty d levels of Fe, HSE06 may overstate it, since in pyrite it sets such levels over 1 eV farther apart than GW does (Zhang and Jiang, 2021, Front. Chem. 9, 747972).", "HSE06 with spin–orbit coupling isn't set up here for magnets.", "The remaining notes are on the crystal's structure and ground state.", "r²SCAN can make the volume of a compound of divalent Eu 5% too small.", "r²SCAN can choose the wrong magnetic order in a metal."], "caution": "The crystal's structure or ground state is in some doubt; see the notes after the results.", "structure": {"cell": {"a": 4.445, "c": 6.401}, "sites": [["Eu", "1a", 0, 0, 0], ["Mg", "2d", "1/3", "2/3", 0.3756], ["Fe", "1b", 0, 0, 0.5], ["H", "2d", "1/3", "2/3", 0.0773], ["H", "6i", 0.1613, 0.8387, 0.6474]], "relaxed_in": "r²SCAN", "starting_structure": "a calculated one, made by putting other elements into a structure from the Materials Project or the Crystallography Open Database and relaxing it with the learned potential PET-OMat"}, "values": {"band_gap_eV": 1.63, "gap_type": "indirect", "valence_top_at": "Γ", "conduction_bottom_at": "M", "least_direct_gap_eV": 2.07, "least_direct_gap_at": "M", "band_gap_with_spin_orbit_eV": null}, "ground_state": {"method": "r²SCAN", "program": "our DFT code", "energy_above_hull_meV_per_atom": 0, "band_gap_eV": 0.0, "magnetic_order": "ferromagnetic", "kind_of_order_is_decided_in_this_method": false}, "notes_on_the_results": {"notes": ["Both edges belong to the majority spin.", "The structure was relaxed as a metal's, since r²SCAN leaves it no gap.", "The remaining notes are on the crystal's structure and ground state.", "The magnetic order is undecided, since the lowest states are too close to rank with confidence.", "r²SCAN puts europium's filled 4f states too high, which often closes a gap, and then makes its magnetic order unreliable. In that functional the crystal's electrons nearly fill whole bands, so the real one may well be a semiconductor."]}, "run_times": {"this_property": ["Our DFT code, HSE06 single point with band energies (12 atoms, 144 k-points, bands at 2 k-points, spin-polarised): 42 s on 16 vCPUs (Intel Xeon)."]}}